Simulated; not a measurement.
{"formula": "CuAu6In", "space_group": "P4/mmm", "property": "electric field gradients and quadrupole couplings", "method": {"name": "r²SCAN", "program": "dft", "known_error": "These runs use's own PAW data, which differ from the ground state's."}, "notes": ["The gradients are for atoms at rest. Vzz is the tensor's principal value of largest size. A coupling is the size of eQVzz/h, for the isotope's tabulated quadrupole moment Q (Stone, IAEA, INDC(NDS)-0833, 2021). A site's number counts its element's sites in the structure's order.", "Spin–orbit coupling is left out, which can move the gradients at and beside Au and In. In our tests it moved some heavy elements' by next to nothing, and Bi's in Bi₂Se₃ by over half."], "caution": "Some of these results are doubtful; see the notes after them.", "structure": {"cell": {"a": 4.129, "c": 8.106}, "sites": [["Cu", "1a", 0, 0, 0], ["Au", "1c", 0.5, 0.5, 0], ["Au", "1d", 0.5, 0.5, 0.5], ["Au", "4i", 0, 0.5, 0.2375], ["In", "1b", 0, 0, 0.5]], "relaxed_in": "r²SCAN", "starting_structure": "a calculated one from the Alexandria database"}, "values": {"sites": {"Cu": {"Vzz_1e21_V_per_m2": 0.4, "asymmetry": 0.0, "isotope": "63Cu", "quadrupole_coupling_size_MHz": 2.12, "highest_NQR_line_MHz": 1.06}, "Au1": {"Vzz_1e21_V_per_m2": -2.99, "asymmetry": 0.0, "Vzz_axis": "along c", "isotope": "197Au", "quadrupole_coupling_size_MHz": 39.6, "highest_NQR_line_MHz": 19.8}, "Au2": {"Vzz_1e21_V_per_m2": -9.16, "asymmetry": 0.0, "Vzz_axis": "along c", "isotope": "197Au", "quadrupole_coupling_size_MHz": 121, "highest_NQR_line_MHz": 60.5}, "Au3": {"Vzz_1e21_V_per_m2": -7.48, "asymmetry": 0.07, "Vzz_axis": "at right angles to c", "isotope": "197Au", "quadrupole_coupling_size_MHz": 99.0, "highest_NQR_line_MHz": 49.5}, "In": {"Vzz_1e21_V_per_m2": 0.5, "asymmetry": 0.0, "isotope": "115In", "quadrupole_coupling_size_MHz": 9.33, "highest_NQR_line_MHz": 1.56}}}, "ground_state": {"method": "r²SCAN", "program": "dft", "energy_above_hull_meV_per_atom": 21, "magnetic_order": "none"}, "notes_on_the_results": {"notes": ["By Löwdin's projections in the DFT code, Au1's d orbitals hold 9.75 electrons, and dxy + dx²−y² − (dxz + dyz)/2 − dz² is +0.02, with z along the axis of Vzz; Au2's d orbitals hold 9.72 electrons, and dxy + dx²−y² − (dxz + dyz)/2 − dz² is −0.04, with z along the axis of Vzz; Au3's d orbitals hold 9.75 electrons, and dxy + dx²−y² − (dxz + dyz)/2 − dz² is −0.01, with z along the axis of Vzz. These counts move charge from anions to cations, so they compare only between sites with like neighbours, and to about 0.03 electron. A positive imbalance makes Vzz more positive, but uneven p orbitals, which aren't counted, often outweigh it.", "The gradient at Au1, Au2 and Au3 is less sure than the known error says. Those of linear gold(I) were 11 to 38% too small, and those of square-planar gold(III) up to 1.9 mm/s off, most of all where the measured one is near zero.", "At Cu and In, a coarser mesh of k-points may change the gradient by up to a quarter, or by 0.04 × 10²¹ V/m² where it is small."]}, "run_times": {"this_property": ["r²SCAN single point with electric field gradients (8 atoms, 2,744 k-points): 43 s on 4 vCPUs (Intel Xeon).", "r²SCAN single point with electric field gradients on a coarser k-mesh as a check (8 atoms, 1,352 k-points): 52 s on 4 vCPUs (Intel Xeon).", "r²SCAN single point (8 atoms, 648 k-points): 25 s on 4 vCPUs (AMD EPYC).", "Together these used 8.0 vCPU-minutes."]}}